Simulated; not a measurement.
{"formula": "TiIrZnAl", "space_group": "F-43m", "property": "orbital make-up of the electronic states", "method": {"name": "r²SCAN, with Löwdin's projections of the states", "program": "our DFT code", "known_error": "In our tests on 61 crystals, our DFT code and VASP agreed within 0.05 eV on a centre and 1 point on a share nine times in ten, but another choice of orbitals often changes a share by 10 to 60% of itself, and typically moves a centre by 0.1 eV, or by 0.3 for an early metal's d and 0.7 for a metal's p."}, "notes": ["Our DFT code projects the states on free atoms' orbitals, made orthogonal by Löwdin's method, and our own script averages over energy, so counts and shares are approximate.", "A shell's centre is the mean energy of the middle 80% of its filled states, over all its element's atoms, and its marks are the means around their 10% and 90% points. Its count includes its share of the bonds, so a formally empty shell has one too.", "In our tests against measurement (in arXiv:1505.05245 and arXiv:2007.11150), r²SCAN put the d states of Zn and Cd 1.6 to 3.2 eV too high.", "The shares of the highest filled and the lowest empty state are means over any states that are degenerate with them. Those within 0.3 eV can differ, since a flatter band nearby can outweigh that state.", "The rest of the states lies in shells that aren't named, such as most elements' outer s, or in no orbital, as between the atoms. Most metals' empty p shells aren't projected on, so their neighbours' counts and shares take in part of that weight.", "These states are calculated without spin–orbit coupling, which would split Ir 5d.", "The remaining notes are on the crystal's structure and ground state.", "In an intermetallic compound, boride, carbide or silicide of a transition metal, the gap in r²SCAN can be too wide as well as too narrow."], "structure": {"cell": {"a": 6.117}, "sites": [["Ti", "4a", 0, 0, 0], ["Ir", "4c", 0.25, 0.25, 0.25], ["Zn", "4d", 0.75, 0.75, 0.75], ["Al", "4b", 0.5, 0.5, 0.5]], "relaxed_in": "r²SCAN", "starting_structure": "a calculated one from the Alexandria database"}, "values": {"filled_shells": {"Ti 3d": {"electrons_per_atom": 3.1, "centre_eV": -2.18, "lower_mark_eV": -5.7, "upper_mark_eV": -0.3}, "Ir 5d": {"electrons_per_atom": 8.1, "centre_eV": -3.36, "lower_mark_eV": -5.2, "upper_mark_eV": -1.7}, "Zn 3d": {"electrons_per_atom": 9.9, "centre_eV": -7.92, "lower_mark_eV": -8.2, "upper_mark_eV": -7.5}, "Al 3p": {"electrons_per_atom": 2.8, "centre_eV": -3.89, "lower_mark_eV": -7.5, "upper_mark_eV": -0.7}}, "shares_within_0.3_eV_of_the_valence_band_top_percent": {"Ti 3d": 58, "Al 3p": 17, "Ir 5d": 15, "Zn 3d": 2, "the rest": 9}, "shares_within_0.3_eV_of_the_conduction_band_bottom_percent": {"Ir 5d": 48, "Ti 3d": 27, "Al 3p": 7, "the rest": 17}, "shares_of_the_highest_filled_state_percent": {"Ti 3d": 49, "Ir 5d": 24, "Al 3p": 18, "Zn 3d": 1, "the rest": 9}, "shares_of_the_lowest_empty_state_percent": {"Ir 5d": 62, "Ti 3d": 18, "Al 3p": 2, "the rest": 17}}, "ground_state": {"method": "r²SCAN", "program": "our DFT code", "energy_above_hull_meV_per_atom": 0, "magnetic_order": "none"}, "notes_on_the_results": {"notes": ["Energies are from the valence-band top, and states are counted down to −12 eV, or −17 for Ti 3d, Zn 3d and Al 3p. A shell may have gaps between its marks, so its centre is a mean and needn't be a level. Weight in a distant band can pull a mark far out, and the centre too."]}, "run_times": {"this_property": ["Our DFT code, r²SCAN single point with density of states (4 atoms, 8×8×8 k-mesh, 16×16×16 k-mesh for the density of states): 9 s on 4 vCPUs (AMD EPYC)."]}}